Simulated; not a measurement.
{"reaction": "[Cu(C₃H₂O₄)(H₂O)₂]⁻ + C₃H₂O₄²⁻ ⇌ [Cu(C₃H₂O₄)₂(H₂O)]³⁻ + H₂O", "what": "Binding of C₃H₂O₄²⁻, to give Cu(I) with 2 × malonate, at a net charge of −3", "ligand": {"name": "malonate", "as_a_neutral_molecule": "C₃H₄O₄", "SMILES_without_its_movable_protons,_and_with_its_donors_numbered": "[O-:1]C(=[O:2])CC([O-:3])=[O:4]"}, "about": "An equilibrium in water at 25 °C and infinite dilution, of the sort that decides what wet etches, cleans and polishes dissolve and keep in solution. A complex here has one central atom, and is given in its lowest form found, with whatever number of bound waters that has. Ions and ligands are crossed to fill series, so many of these species would really precipitate, polymerise or react further, or form too slowly to be seen, and none of that is considered.", "series": ["Binding of C₃H₂O₄²⁻, to give M(I) with 2 × malonate, at a net charge of −3", "Binding of L, with a charge of −2, to give Cu(I) with 2 × L, at a net charge of −3", "Binding of C₃H₂O₄²⁻, to give Cu(I) with n × malonate, at a net charge of +1 − 2n"], "method": {"solvent": "There are two models of the water, both inside a continuum. The fuller one gives each solute 12 explicit outer waters, beyond any that are bound to its centre. The other has no outer waters. The continuum has no hydrogen bonds, and hydrates small or highly charged ions too weakly, so without outer waters a reaction that neutralises charge is often too favourable by many powers of ten.", "structures": "The learned potential OrbMol-v2, with a cheap continuum and corrections from DFT, searched the number of bound waters, the donors, the protons' places, the shape and the conformation. The lowest forms were then relaxed in B3LYP-D4 by PySCF, in C-PCM water with SMD's radii, with def2-SVP on H to F, def2-TZVP on heavier atoms (less the main groups' f functions), and diffuse functions on N, chalcogens and halogens. They were ranked by their free energy in ωB97M-V, the main method, less 8 kJ/mol for each bound water, which is our estimate of its gain from outer waters. The lowest was given outer waters, as were any close second and any likely form with one or two more bound waters, which may last only among outer ones. The lowest of those was then taken, by that method and the potential's vibrations, or by DFT's own where those were in doubt. It's used in every method. The model with no outer waters uses the form from which that cluster was begun, which needn't be its own lowest. Except under its clusters, a species is described below as it is with no outer waters.", "outer_waters": "The learned potential searched about 250 arrangements of the outer waters on that form, and B3LYP-D4 relaxed the whole of the likeliest cluster in which the solute keeps its protons and ligands. Its vibrations are from one-sided differences of DFT's forces, less the potential's estimate of their anharmonic error. A solute X has the chemical potential of X(H₂O)₁₂, less that of (H₂O)₁₂ at a twelfth of the liquid's concentration. One minimum so stands for the liquid's many arrangements. Bound waters may come off as it relaxes, which leaves more than 12 outer ones, and those further ones are subtracted at water's own chemical potential. The solute's conformation isn't searched again among the waters, so it may keep an inner hydrogen bond that they would really open. A free ligand, or an ion with only water's ligands, usually has the mean of two or three independent searches. Any CCSD(T) value with outer waters is ωB97M-V's, plus what CCSD(T) changes in the reaction without them, in which each proton is for this counted as H₃O⁺ less H₂O. There is none if a species has another form among the waters.", "free_energies": "All methods share the terms for nuclear motion: a rigid rotor with B3LYP-D4's unscaled harmonic vibrations, from differences of its forces, with Grimme's free-rotor entropy for modes under about 100 cm⁻¹. Small imaginary wavenumbers, which waters' nearly free turns often give, count as real. The terms include the spin's multiplicity and the symmetry number, which for a complex and its clusters is that of its donors on the nearest ideal polyhedron, halved if it's chiral and its ligand isn't. A linear complex has the whole molecule's, if that is larger. Other forms, conformers and orbital degeneracy aren't counted. Solutes are at 1 mol/L, and water is the pure liquid.", "energies": "Final energies are single points by PySCF, in the def2-TZVPD basis with density fitting, in SMD's continuum of water at 25 °C, with SMD18's radii for Br and I and at least 2 Å for each metal. Elements past Kr have def2's scalar-relativistic core potentials, and there is no other relativity, no spin–orbit coupling and no counterpoise correction. The second continuum is C-PCM, with 1.2 times the van der Waals radii (1.32 Å for H, and at least 2.4 Å for metals) and no surface tensions. The values in a vacuum are on the same structures. There most ions with two or more negative charges don't bind their last electrons, which only the basis holds in.", "water": "With outer waters, a water molecule's chemical potential is the step from (H₂O)₁₂ to (H₂O)₁₃, by the means of about 16 searches of each. Without them, it's that of one molecule in the continuum, at 55.34 mol/L.", "properties": "Charges, spins and Wiberg's bond orders are of ωB97M-V's orbitals in SMD, in intrinsic atomic orbitals that are built on the free atoms' Hartree–Fock orbitals. The frontier levels are that calculation's too, where the lowest empty one is often a diffuse state, and the dipole is about the centre of mass.", "tests": "Of 464 species that were searched again with twice the starts, 13 came out over 14 kJ/mol lower with outer waters, which is 2.5 powers of ten in a constant, and 13 as much higher. The largest fall was 25 kJ/mol. Of 925 searches of outer waters on ions that had several, 1 ended over 25 kJ/mol above their middle one, or the lower of two. Such a stray is left out, but wouldn't be noticed in a complex with a ligand, which nearly always has only one. In 189 reactions with no outer waters, ωB97M-V/def2-QZVPPD was 2.9 kJ/mol from the main method on average (4.2% of their free energies' mean size). In 189 reactions with no outer waters, ωB97M-V by Psi4 was 0.9 kJ/mol from the main method on average (1.3% of their free energies' mean size).", "runs": "The runs below include those on rival forms, whose warnings needn't apply to the forms that are used."}, "results": [{"model": "with 12 outer waters", "equation": "[Cu(C₃H₂O₄)(H₂O)₂]⁻ + C₃H₂O₄²⁻ ⇌ [Cu(C₃H₂O₄)₂(H₂O)]³⁻ + H₂O", "known_error": "Against 553 binding constants that were measured, or follow from measured constants, ωB97M-V's values with 12 outer waters were 2.5 powers of ten off on average (50% of their mean size), with a mean error of +1.8. The other methods' average misses were: PBE0-D3(BJ) 3.3, r²SCAN-D4 2.9, CCSD(T) 2.5 (on 131). Between like-charged cases that differ only in the ion or the ligand, the 2741 changes were off by 67% of their measured mean size, and 92% of the 1754 of a power of ten or more had the right sign. Within one oxidation state, the 2708 changes were off by 67% of their measured mean size, and 92% of the 1736 of a power of ten or more had the right sign. The check of ωB97M-V, whose marks were 2 powers of ten, 50% and 85%, was missed. For the 172 with a ligand that we class, like this one, as binding by two donors, the mean error was +2.3, with a standard deviation of 1.8. For the 3 with this case's charges, the mean error was +1.6. For the 5 with this ion, the mean error was −1.1, with a standard deviation of 1.3. For the 6 with this ligand, the mean error was +1.2, with a standard deviation of 2.1.", "scatter": "Independent searches of one solute's outer waters scatter by about 6 kJ/mol, which here is a standard deviation of about 1.5 in the value.", "log₁₀ K of binding": {"ωB97M-V": -3.5, "PBE0-D3(BJ)": -2.8, "r²SCAN-D4": -3.0}, "agreement": "The 3 methods agree in sign, and span 0.7, or 20% of ωB97M-V's value. They share the structures and the model of the water, whose errors aren't in that spread."}, {"model": "with no outer waters", "equation": "[Cu(C₃H₂O₄)(H₂O)₂]⁻ + C₃H₂O₄²⁻ ⇌ [Cu(C₃H₂O₄)₂(H₂O)]³⁻ + H₂O", "known_error": "Against 553 binding constants that were measured, or follow from measured constants, ωB97M-V's values with no outer waters were 9.3 powers of ten off on average (185% of their mean size), with a mean error of +9.3. The other methods' average misses were: PBE0-D3(BJ) 10.0, r²SCAN-D4 10.1, LC-ωPBE-D3(BJ) 10.4, CCSD(T) 9.1 (on 188). Between like-charged cases that differ only in the ion or the ligand, the 2741 changes were off by 121% of their measured mean size, and 93% of the 1754 of a power of ten or more had the right sign. Within one oxidation state, the 2708 changes were off by 120% of their measured mean size, and 93% of the 1736 of a power of ten or more had the right sign. The check of ωB97M-V, whose marks were 2 powers of ten, 50% and 85%, was missed. For the 172 with a ligand that we class, like this one, as binding by two donors, the mean error was +9.8, with a standard deviation of 4.6. For the 3 with this case's charges, the mean error was +9.1. For the 5 with this ion, the mean error was +1.9, with a standard deviation of 2.8. For the 6 with this ligand, the mean error was +11.8, with a standard deviation of 3.9.", "log₁₀ K of binding": {"ωB97M-V": 3.2, "PBE0-D3(BJ)": 3.9, "r²SCAN-D4": 4.9, "LC-ωPBE-D3(BJ)": 3.8}, "agreement": "The 4 methods agree in sign, and span 1.7, or 53% of ωB97M-V's value. They share the structures and the model of the water, whose errors aren't in that spread.", "in_another_continuum": {"ωB97M-V in C-PCM": 6.1}}], "free_energy's_parts_kJ_per_mol": {"ωB97M-V energy in a vacuum": 184.3, "ωB97M-V SMD solvation": -233.0, "B3LYP-D4 nuclear motion, with spin and symmetry": 30.6, "total with no outer waters": -18.1, "ωB97M-V change to the model with outer waters": 38.1, "total with 12 outer waters": 20.0}, "second_search": {"about": "The species were searched again, with twice the starts and other random numbers, and their outer waters once more. The record's other values are the first search's.", "equation": "[Cu(C₃H₂O₄)(H₂O)₃]⁻ + C₃H₂O₄²⁻ ⇌ [Cu(C₃H₂O₄)₂(H₂O)₂]³⁻ + H₂O", "ωB97M-V's log₁₀ K of binding": {"with 12 outer waters": -2.0, "with no outer waters": 0.0}, "ωB97M-V_free_energy_above_the_first_search's_form_with_no_outer_waters_kJ_per_mol": {"[Cu(C₃H₂O₄)(H₂O)₂]⁻": 0.6, "C₃H₂O₄²⁻": -1.2, "[Cu(C₃H₂O₄)₂(H₂O)]³⁻": 17.2}}, "species": [{"species": "[Cu(C₃H₂O₄)(H₂O)₂]⁻", "spin": "singlet", "coordination_number": 3, "shape": "T-shaped", "opposite_each_other": ["H₂O and carboxyl O of C₃H₂O₄"], "bonds_to_the_centre": [{"donor": "carboxyl O of C₃H₂O₄", "B3LYP-D4_lengths_Å": [1.919], "ωB97M-V_bond_orders": [0.23]}, {"donor": "H₂O", "B3LYP-D4_lengths_Å": [1.963, 2.362], "ωB97M-V_bond_orders": [0.17, 0.06]}], "ωB97M-V_charges_e": {"Cu": 0.71, "C₃H₂O₄": -1.76, "H₂O, on average": 0.02}, "most_positive_proton": {"on": "O", "ωB97M-V_charge_e": 0.441, "B3LYP-D4_bond_length_Å": 0.972}, "ωB97M-V_levels_eV": {"highest filled": -8.464, "lowest empty": 0.632}, "ωB97M-V_dipole_D": 21.09, "ωB97M-V_SMD_solvation_energy_kJ_per_mol": -389.3, "B3LYP-D4_zero_point_energy_kJ_per_mol": 267.8, "symmetry_number": 1, "searched": {"relaxations by the learned potential": 660, "constitutions ranked by DFT": 45, "forms that DFT began to relax": 13}, "other_forms": [{"form": "[Cu(C₃H₂O₄)(H₂O)]⁻", "spin": "singlet", "shape": "T-shaped", "donors": {"carboxyl O of C₃H₂O₄": 2, "H₂O": 1}, "free_energy_above_it_with_no_outer_waters_kJ_per_mol": {"ωB97M-V": -11.7, "PBE0-D3(BJ)": -12.1, "r²SCAN-D4": -9.0, "LC-ωPBE-D3(BJ)": -16.1}}, {"form": "[Cu(C₃H₃O₄)(OH)]⁻", "spin": "singlet", "shape": "linear", "donors": {"carboxyl O of C₃H₃O₄": 1, "OH": 1}, "the_ligands'_movable_protons_are_on": {"carboxyl O": 1}, "free_energy_above_it_with_no_outer_waters_kJ_per_mol": {"ωB97M-V": 0.4, "PBE0-D3(BJ)": -7.8, "r²SCAN-D4": -8.8, "LC-ωPBE-D3(BJ)": -8.4}}], "forms_compared_with_outer_waters": {"about": "Each is from its own search, and as DFT left it. Their free energies are by ωB97M-V and the learned potential's vibrations, and are unsure by about 10 kJ/mol. ", "forms": [{"form": "[Cu(C₃H₂O₄)(H₂O)₂]⁻", "spin": "singlet", "shape": "T-shaped", "donors": {"carboxyl O of C₃H₂O₄": 1, "H₂O": 2}, "free_energy_kJ_per_mol": 0}, {"form": "[Cu(C₃H₂O₄)(H₂O)₃]⁻", "spin": "singlet", "shape": "tetrahedral", "donors": {"carboxyl O of C₃H₂O₄": 1, "H₂O": 3}, "free_energy_kJ_per_mol": 6}, {"form": "[Cu(C₃H₂O₄)(H₂O)]⁻", "spin": "singlet", "shape": "T-shaped", "donors": {"carboxyl O of C₃H₂O₄": 2, "H₂O": 1}, "free_energy_kJ_per_mol": 10}]}, "its_clusters_with_outer_waters": [{"hydrogen_bonds_given_to_the_outer_waters": 2, "hydrogen_bonds_taken_from_them": 8, "ωB97M-V_charge_on_them_e": -0.33, "B3LYP-D4_bonds_to_the_centre_Å": {"carboxyl O of C₃H₂O₄": [1.922], "H₂O": [1.938, 2.42]}, "ωB97M-V_chemical_potential_less_that_with_no_outer_waters_kJ_per_mol": -32.1}]}, {"species": "C₃H₂O₄²⁻", "spin": "singlet", "ωB97M-V_most_negative_donor's_charge_e": -0.79, "ωB97M-V_levels_eV": {"highest filled": -9.178, "lowest empty": 1.145}, "ωB97M-V_dipole_D": 4.65, "ωB97M-V_SMD_solvation_energy_kJ_per_mol": -908.0, "B3LYP-D4_zero_point_energy_kJ_per_mol": 134.9, "symmetry_number": 1, "searched": {"relaxations by the learned potential": 176, "constitutions ranked by DFT": 1, "forms that DFT began to relax": 2}, "its_clusters_with_outer_waters": [{"hydrogen_bonds_given_to_the_outer_waters": 0, "hydrogen_bonds_taken_from_them": 9, "ωB97M-V_charge_on_them_e": -0.65, "ωB97M-V_chemical_potential_less_that_with_no_outer_waters_kJ_per_mol": -29.5}, {"hydrogen_bonds_given_to_the_outer_waters": 0, "hydrogen_bonds_taken_from_them": 9, "ωB97M-V_charge_on_them_e": -0.65, "ωB97M-V_chemical_potential_less_that_with_no_outer_waters_kJ_per_mol": -34.2}, {"hydrogen_bonds_given_to_the_outer_waters": 0, "hydrogen_bonds_taken_from_them": 9, "ωB97M-V_charge_on_them_e": -0.63, "ωB97M-V_chemical_potential_less_that_with_no_outer_waters_kJ_per_mol": -34.3}]}, {"species": "[Cu(C₃H₂O₄)₂(H₂O)]³⁻", "spin": "singlet", "coordination_number": 3, "shape": "T-shaped", "opposite_each_other": ["carboxyl O of C₃H₂O₄ and carboxyl O of C₃H₂O₄"], "bonds_to_the_centre": [{"donor": "carboxyl O of C₃H₂O₄", "B3LYP-D4_lengths_Å": [1.913, 1.913], "ωB97M-V_bond_orders": [0.22, 0.22]}, {"donor": "H₂O", "B3LYP-D4_lengths_Å": [2.435], "ωB97M-V_bond_orders": [0.05]}], "ωB97M-V_charges_e": {"Cu": 0.71, "C₃H₂O₄, on average": -1.79, "H₂O": -0.12}, "most_positive_proton": {"on": "O", "ωB97M-V_charge_e": 0.376, "B3LYP-D4_bond_length_Å": 0.983}, "ωB97M-V_levels_eV": {"highest filled": -8.153, "lowest empty": 0.922}, "ωB97M-V_dipole_D": 11.78, "ωB97M-V_SMD_solvation_energy_kJ_per_mol": -1499.5, "B3LYP-D4_zero_point_energy_kJ_per_mol": 345.9, "symmetry_number": 2, "searched": {"relaxations by the learned potential": 616, "constitutions ranked by DFT": 29, "forms that DFT began to relax": 13}, "other_forms": [{"form": "[Cu(C₃H₂O₄)₂]³⁻", "spin": "singlet", "shape": "tetrahedral", "donors": {"carboxyl O of C₃H₂O₄": 4}, "free_energy_above_it_with_no_outer_waters_kJ_per_mol": {"ωB97M-V": -6.2, "PBE0-D3(BJ)": -1.9, "r²SCAN-D4": -1.6, "LC-ωPBE-D3(BJ)": -6.9}}, {"form": "[Cu(C₃H₂O₄)₂(H₂O)]³⁻", "spin": "singlet", "shape": "tetrahedral", "donors": {"carboxyl O of C₃H₂O₄": 3, "H₂O": 1}, "free_energy_above_it_with_no_outer_waters_kJ_per_mol": {"ωB97M-V": 2.2, "PBE0-D3(BJ)": 3.9, "r²SCAN-D4": 3.9, "LC-ωPBE-D3(BJ)": 3.4}}], "B3LYP-D4_harmonic_wavenumbers_cm⁻¹": "16 24 31 32 49 62 87 88 102 110 145 155 165 175 205 219 256 354 417 422 453 471 584 584 594 608 662 707 711 722 819 838 854 921 942 961 966 976 977 1150 1173 1266 1266 1355 1361 1414 1418 1436 1444 1569 1571 1587 1594 1618 3055 3072 3117 3139 3274 3486", "B3LYP-D4_atoms_Å": "Cu 0.000 0.000 0.000; O -0.822 -1.701 0.300; C -0.413 -2.846 -0.111; O -1.060 -3.897 0.080; C 0.912 -2.933 -0.871; C 0.666 -3.356 -2.330; O 0.054 -2.528 -3.072; O 1.068 -4.487 -2.703; H 1.546 -3.678 -0.373; H 1.425 -1.961 -0.863; O 0.785 1.739 0.143; C 2.020 2.047 -0.037; O 2.415 3.232 -0.068; C 3.022 0.919 -0.227; C 3.170 0.455 -1.691; O 2.424 0.977 -2.571; O 4.035 -0.430 -1.912; H 4.015 1.239 0.122; H 2.725 0.040 0.367; O -0.198 0.083 -2.426; H 0.709 0.447 -2.532; H -0.110 -0.881 -2.651", "forms_compared_with_outer_waters": {"about": "Each is from its own search, and as DFT left it. Their free energies are by ωB97M-V and the learned potential's vibrations, and are unsure by about 10 kJ/mol. ", "forms": [{"form": "[Cu(C₃H₂O₄)₂(H₂O)]³⁻", "spin": "singlet", "shape": "T-shaped", "donors": {"carboxyl O of C₃H₂O₄": 2, "H₂O": 1}, "free_energy_kJ_per_mol": 0}, {"form": "[Cu(C₃H₂O₄)₂(H₂O)]³⁻", "spin": "singlet", "shape": "tetrahedral", "donors": {"carboxyl O of C₃H₂O₄": 3, "H₂O": 1}, "free_energy_kJ_per_mol": 28}, {"form": "[Cu(C₃H₂O₄)₂(H₂O)₂]³⁻", "spin": "singlet", "shape": "tetrahedral", "donors": {"carboxyl O of C₃H₂O₄": 2, "H₂O": 2}, "free_energy_kJ_per_mol": 30}]}, "its_clusters_with_outer_waters": [{"hydrogen_bonds_given_to_the_outer_waters": 0, "hydrogen_bonds_taken_from_them": 13, "ωB97M-V_charge_on_them_e": -0.84, "B3LYP-D4_bonds_to_the_centre_Å": {"carboxyl O of C₃H₂O₄": [1.922, 1.925], "H₂O": [2.345]}, "ωB97M-V_chemical_potential_less_that_with_no_outer_waters_kJ_per_mol": -35.7}], "the_first_cluster's_B3LYP-D4_atoms_Å": "Cu 0.000 0.000 0.000; O -0.568 -1.774 0.473; C -0.193 -2.878 -0.066; O -0.750 -3.965 0.186; C 0.982 -2.854 -1.042; C 0.547 -3.208 -2.468; O -0.334 -2.490 -3.016; O 1.106 -4.192 -3.035; H 1.735 -3.574 -0.697; H 1.438 -1.854 -1.069; O 0.575 1.836 -0.073; C 1.548 2.316 -0.753; O 1.587 3.518 -1.109; C 2.695 1.397 -1.126; C 2.653 0.866 -2.566; O 1.609 1.029 -3.257; O 3.693 0.268 -2.959; H 3.647 1.930 -0.993; H 2.707 0.518 -0.462; O -0.758 0.045 -2.218; H 0.023 0.495 -2.613; H -0.665 -0.904 -2.488; O -3.138 -1.121 1.163; H -3.482 -1.696 1.864; H -2.239 -1.474 0.963; O -3.050 1.530 -1.727; H -2.687 2.156 -1.062; H -2.276 0.968 -1.956; O -2.902 1.485 2.226; H -2.558 2.085 1.534; H -2.959 0.599 1.804; O 3.863 -3.756 -3.285; H 3.776 -3.029 -3.950; H 2.933 -4.015 -3.109; O 0.309 -6.219 -1.080; H 0.710 -5.753 -1.838; H -0.097 -5.480 -0.571; O -1.793 3.139 0.202; H -0.917 2.688 0.119; H -1.571 4.064 -0.036; O 4.607 -1.849 -1.346; H 4.355 -2.583 -1.951; H 4.330 -1.046 -1.836; O 1.037 -4.135 -5.789; H 1.017 -4.168 -4.801; H 1.108 -3.189 -5.986; O 0.834 -0.955 -5.088; H 0.365 -1.548 -4.466; H 1.126 -0.207 -4.516; O 3.567 -1.582 -4.968; H 3.667 -0.871 -4.286; H 2.606 -1.534 -5.166; O -0.394 5.387 -0.715; H -0.073 6.001 -0.038; H 0.332 4.722 -0.822; O 3.386 4.293 -3.039; H 2.756 4.000 -2.338; H 3.372 3.574 -3.688"}], "run_times": ["a search by a learned potential (OrbMol-v2, with a cheap continuum), with single points by B3LYP-D4 in C-PCM water in PySCF, 2 runs (9 to 16 atoms): 65 to 155 s each on 16 vCPUs (AMD EPYC).", "relaxation of the likeliest forms by B3LYP-D4 in C-PCM water, in PySCF, 6 runs (16 to 22 atoms): 294 to 2,100 s each on 8 vCPUs (AMD EPYC, Intel Xeon).", "a search by a learned potential (OrbMol-v2, with a cheap continuum), with single points and forces by B3LYP-D4 in C-PCM water in PySCF, 8 runs (16 to 25 atoms): 178 to 1,040 s each on 16 vCPUs (AMD EPYC, Intel Xeon).", "a search by a learned potential (OrbMol-v2, with a cheap continuum), with single points by B3LYP-D4 in C-PCM water in PySCF, 2 runs (3 to 9 atoms): 18 to 68 s each on 8 vCPUs (AMD EPYC).", "relaxation of the likeliest forms by B3LYP-D4 in C-PCM water, in PySCF, 3 runs (3 to 9 atoms): 17 to 71 s each on 4 vCPUs (AMD EPYC).", "vibrations by B3LYP-D4 in C-PCM water, in PySCF, 3 runs (3 to 9 atoms): 5 to 140 s each on 4 vCPUs (AMD EPYC).", "def2-TZVPD single points in PySCF, in four functionals in SMD water, and in ωB97M-V also in C-PCM and a vacuum, 14 runs (3 to 19 atoms): 11 to 621 s each on 4 vCPUs (AMD EPYC, Intel Xeon).", "vibrations by B3LYP-D4 in C-PCM water, in PySCF, 12 runs (13 to 25 atoms): 126 to 1,517 s each on 16 vCPUs (AMD EPYC, Intel Xeon).", "a search for forms with more bound waters by a learned potential (OrbMol-v2, with a cheap continuum), with single points by B3LYP-D4 in C-PCM water in PySCF, 4 runs (19 to 25 atoms): 45 to 102 s each on 8 vCPUs (AMD EPYC, Intel Xeon).", "a search of outer waters by a learned potential (OrbMol-v2, with a cheap continuum), 17 runs (45 to 61 atoms): 530 to 1,665 s each on 32 vCPUs (AMD EPYC, Intel Xeon).", "relaxation with outer waters by B3LYP-D4 in C-PCM water, in PySCF, 11 runs (45 to 55 atoms): 413 to 3,365 s each on 16 vCPUs (AMD EPYC, Intel Xeon).", "def2-TZVPD single points in PySCF, in three functionals in SMD water, 6 runs (45 to 49 atoms): 601 to 1,421 s each on 16 vCPUs (AMD EPYC, Intel Xeon).", "def2-TZVPD single points in PySCF, in three functionals in SMD water, 11 runs (52 to 61 atoms): 703 to 1,938 s each on 32 vCPUs (AMD EPYC, Intel Xeon).", "vibrations with outer waters by B3LYP-D4 in C-PCM water, in PySCF, 15 runs (45 to 61 atoms): 1,426 to 4,421 s each on 32 vCPUs (AMD EPYC, Intel Xeon).", "relaxation of the likeliest forms by B3LYP-D4 in C-PCM water, in PySCF, 2 runs (25 atoms): 429 to 617 s each on 16 vCPUs (AMD EPYC, Intel Xeon).", "def2-TZVPD single points in PySCF, in four functionals in SMD water, and in ωB97M-V also in C-PCM and a vacuum, 8 runs (19 to 25 atoms): 615 to 1,060 s each on 8 vCPUs (AMD EPYC).", "relaxation with outer waters by B3LYP-D4 in C-PCM water, in PySCF, 6 runs (58 to 61 atoms): 1,096 to 2,999 s each on 32 vCPUs (AMD EPYC, Intel Xeon)."]}